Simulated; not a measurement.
{"formula": "V2Se3S", "space_group": "Pm", "property": "relaxed structure and formation energy", "method": {"name": "r²SCAN+rVV10", "program": "dft", "known_error": "On layered crystals in our tests, it missed measured formation enthalpies by 0.08 eV per atom and volumes by 1.9% on average. Its competing phases and elements may have used any of our builds. Put on one zero, their energies agreed within 0.13 meV per atom in nine of ten, but about one magnetic run in fifty ended in another state."}, "notes": ["The hull is built from a list of measured and predicted phases of these elements, in the same method. Most of those were relaxed by a learned potential and then loosely by DFT, which in a few left the potential's cell as it was.", "In our tests the cohesive energies of 22 transition metals missed by 0.4 eV per atom on average, and a compound carries its elements' errors in proportion.", "The states at the Fermi level are averaged over about 0.1 eV.", "A label such as V1 counts that element's sites, in the structure's order.", "The formation energy is relative to bcc V, trigonal Se and orthorhombic S₈.", "Without a U, r²SCAN+rVV10 can turn an insulating sulfide or selenide with moments into a metal, as r²SCAN did GaV₄S₈ in our tests, though most such metals had no gap in HSE06 either.", "r²SCAN+rVV10 can give a metal moments that are too large, or that the real one lacks, and can choose the wrong order."], "structure": {"cell": {"a": 5.996, "b": 3.328, "c": 5.91, "beta": 89.81}, "sites": [["V", "1a", 0, 0, 0], ["V", "1b", 0.44, 0.5, -0.0026], ["Se", "1a", 0.3033, 0, 0.7215], ["Se", "1a", 0.6418, 0, 0.2361], ["Se", "1b", 0.7985, 0.5, 0.7559], ["S", "1b", 0.1382, 0.5, 0.2417]], "relaxed_in": "r²SCAN+rVV10", "before_relaxation": {"source": "a calculated one from the Open Quantum Materials Database", "space_group": "Pm", "cell": {"a": 5.718, "b": 3.294, "c": 6.54, "beta": 90.02}, "sites": [["V", "1a", 0, 0, 0], ["V", "1b", 0.4831, 0.5, 0.0003], ["Se", "1a", 0.3261, 0, 0.751], ["Se", "1a", 0.6591, 0, 0.2394], ["Se", "1b", 0.8232, 0.5, 0.758], ["S", "1b", 0.1573, 0.5, 0.2151]]}}, "values": {"formation_energy_eV_per_atom": -0.899, "energy_above_hull_meV_per_atom": 23, "cohesive_energy_eV_per_atom": 4.41, "band_gap_eV": 0.0, "states_at_fermi_level_per_eV_per_atom": 0.37, "unenhanced_sommerfeld_coefficient_mJ_per_K2_per_mol_of_atoms": 0.88, "density_g_per_cm3": 5.22, "volume_Å3_per_atom": 19.65, "magnetic_order": "ferromagnetic", "kind_of_order_is_decided_in_this_method": true, "net_moment_μB_per_formula_unit": 2.19, "dimensions_of_bonding": 2, "is_polar": true, "nearest_neighbours_Å": {"V–S": 2.31, "V–Se": 2.45}, "neighbours": {"V1": "2 S at 2.35 Å, 4 Se (1 at 2.45, 2 at 2.51 and 1 at 2.56 Å) and 2 V at 3.12 Å [VS₂Se₄ octahedron, angles 83 to 98°]", "V2": "1 S at 2.31 Å, 5 Se (2 at 2.47, 2 at 2.50 and 1 at 2.58 Å) and 4 V (2 at 3.12 and 2 at 3.33 Å) [VSSe₅ octahedron, angles 84 to 99°]", "Se1": "3 V (1 at 2.45 and 2 at 2.47 Å)", "Se2": "3 V (2 at 2.50 and 1 at 2.56 Å)", "Se3": "3 V (2 at 2.51 and 1 at 2.58 Å)", "S": "3 V (1 at 2.31 and 2 at 2.35 Å)"}, "lowest_mixture_of_other_formulas": [{"formula": "V5Se8", "space_group": "C2/m", "share_of_atoms": 0.392, "formation_energy_eV_per_atom": -0.987, "structure_is_from": "the Materials Project"}, {"formula": "V2Se9", "space_group": "C2/c", "share_of_atoms": 0.316, "formation_energy_eV_per_atom": -0.471, "structure_is_from": "the Materials Project"}, {"formula": "V3S4", "space_group": "C2/m", "share_of_atoms": 0.292, "formation_energy_eV_per_atom": -1.323, "structure_is_from": "the Materials Project"}], "energy_above_that_mixture_meV_per_atom": 23}, "notes_on_the_results": {"notes": ["DFT reaches this structure both by itself and after a learned potential has taken the relaxation's first steps. No distortion of lower symmetry was looked for, except any that an order of spins or orbitals brings, so the crystal may be unstable against one.", "Through its 4 Se and 2 S, V1 shares edges with 6 V. Through its 5 Se and 1 S, V2 shares edges with 6 V.", "The strongest bonds, judged by their lengths, form layers, and the shortest contact between those is Se–S at 3.44 Å.", "Another structure of this formula, one from Alexandria in space group P-6m2, lies 9 meV per atom above the crystal."]}, "run_times": {"relaxation_and_ground_state": ["The learned potential PET-OMat, first guess at the structure, which DFT may not use (6 atoms): 11 s on 4 vCPUs (AMD EPYC).", "r²SCAN+rVV10 single point, 3 runs (6 atoms): from 11 s (72 k-points, spin-polarised) to 13 s (360 k-points, light settings) on 4 vCPUs (AMD EPYC), summing to 36 s.", "r²SCAN+rVV10 single point, 22 runs (spin-polarised, light settings): from 6 s (6 atoms, 360 k-points) to 24 s (12 atoms, 192 k-points) on 16 vCPUs (AMD EPYC), summing to 4.4 min.", "r²SCAN+rVV10 relaxation, 8 runs (spin-polarised): from 8 s (6 atoms, 128 k-points, 2 steps) to 82 s (12 atoms, 360 k-points, 11 steps) on 16 vCPUs, summing to 5.0 min.", "r²SCAN+rVV10 single point with band energies (6 atoms, 720 k-points, bands at 486 k-points, spin-polarised): 29 s on 16 vCPUs (AMD EPYC).", "Together these used 2.7 vCPU-hours."]}}